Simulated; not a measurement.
{"title": "H₂O breaking the last Ti–O back bond of (*O)TiF₃, on α-cristobalite SiO₂(101) with 4.9 single silanols per nm² (after 2 HF)", "sort": "cleavage of the last back bond", "process": "chemical etching, by neutral molecules or atoms in a vacuum, with no ions, light or solvent", "equation": "(*O)TiF₃ + H₂O(g) → *OH + TiF₃(OH)(g)", "notation": "A star marks an atom that is bound to the rest of the solid, a dot a dangling bond, and (g) one molecule or atom in the gas.", "surface": "α-cristobalite SiO₂(101) with 4.9 single silanols per nm². Ti took the place of the reacting Si atom. On the reacting Ti atom, F took the place of OH. The surface had already been through (*O)₃TiF + HF(g) → (*O)₂TiF₂···*OH. Then came (*O)₂TiF₂ + HF(g) → (*O)TiF₃ + *OH. Each earlier step gave the lowest such product that a search found, whatever its barrier. The reacting atom also has a dative bond to *OH, which the step's equation leaves out. The reacting atom also has a dative bond to *OH, which the step's equation leaves out.", "molecules": ["H₂O, water"], "series": [{"series": "A molecule breaks one of a surface atom's bonds (the proton's relay: none; the surface: α-cristobalite SiO₂(101) with 4.9 single silanols per nm²; the site: 1; the bond: to *O (a back bond); the atom's end groups: F₃; the atom's bonds to the solid: 1; the earlier steps: 2 × HF; the reacting element: Ti)", "what_changes": "the etchant", "here": "H₂O"}, {"series": "A molecule breaks one of a surface atom's bonds (the etchant: H₂O; the proton's relay: none; the surface: α-cristobalite SiO₂(101) with 4.9 single silanols per nm²; the site: 1; the bond: to *O (a back bond); the atom's end groups: F₃; the atom's bonds to the solid: 1; the earlier steps: 2 × HF)", "what_changes": "the reacting element", "here": "Ti"}, {"series": "A molecule breaks one of a surface atom's bonds (the etchant: H₂O; the proton's relay: none; the surface: α-cristobalite SiO₂(101) with 4.9 single silanols per nm²; the site: 1; the atom's end groups at first: F; the reacting element: Ti; the kind of bond: one to the solid; the earlier steps' gas: HF)", "what_changes": "the number of earlier steps on that atom", "here": "2, (*O)TiF₃, bond to *O (a back bond)"}], "method": {"slab": "The slab was cut from the bulk crystal, with two sheets of tetrahedra. Its lowest layers are held at the bulk's places, and their cut bonds are capped with H. Its top was annealed with the learned potential PET-MAD-S 1.6, and r²SCAN+rVV10 then chose among several forms. For this record DFT relaxed all but the 40 held atoms of the slab's 115 (TiSi₃₁H₁₇O₆₃F₃), in a periodic cell of 12.86 by 12.86 Å at 99° (1.63 nm²) that is 25 Å high. The cell's sides and the held atoms' places were set beforehand, with our DFT code, another plane-wave PAW code.", "dft": "Plane-wave PAW DFT in VASP 6.6.1, with a cutoff of 500 eV, the Γ point alone, Gaussian smearing of 0.01 eV and a dipole correction. Each gas is one molecule in a box, at the same cutoff. The PAW datasets are VASP's F_GW_new, H_GW, O_GW_new, Si and Ti_sv_GW, whose projectors are applied in real space on slabs. Structures were converged on r²SCAN+rVV10's own forces, to 0.03 eV/Å unless a doubt says otherwise, by our optimiser, in which a learned potential only chooses the next point. A few later relaxations took BFGS steps instead. Each energy is then a single point from a fresh start, with its total moment held at a whole number. Where a closed shell on a slab had orbitals that polarise easily, or a narrow gap, a start with opposed moments was tried too, and a triplet if that won, if the gap was narrow or, in r²SCAN+rVV10, if one atom had filled and empty levels close together. A molecule with a small gap was tried at other total moments. Other methods began from r²SCAN+rVV10's moments, and on a slab kept an open shell's total. The lowest state is given, and that search can miss a lower one. The values in HSE06-D3(BJ), rev-vdW-DF2 and RPBE are such single points on r²SCAN+rVV10's structures, and not those methods' own minima or saddles. RPBE has no dispersion term, so can put a state that dispersion binds, as it does a large adsorbed molecule, far too high. Short launches in RPBE start each run, seed its spins, and print the charges of r²SCAN+rVV10's orbitals, which they then hold still. Their energies and forces, of which VASP can warn, aren't used. HSE06's exact exchange is on VASP's coarser grid (PRECFOCK = Fast), which by an estimate puts about 1% of such cases off by 0.02 to 0.05 eV, or over 10% of a small value.", "search": "Paths were searched with the potential PET-MAD (PET-MAD-S 1.6, learned from r²SCAN without spin), with D3(BJ) added. From 1 choice of reacting atoms it relaxed 193 poses with the bonds half made, tried to climb from 22 of them to saddles, and drove the bonds from 16 other starts, and found 38 paths, repeats included. 5 of the lowest paths were then tried in DFT. The record gives one that runs downhill from the gas if there is one, and otherwise the lowest, preferring those without side reactions. Each saddle has a negative curvature in DFT, and was followed down on both sides. A lower path, or another reaction altogether, may exist. Any barrier between the gas and the path's start wasn't searched for in DFT. Beside those counts, a second search from 31 new starts, with another learned potential, offered DFT one further path. The lowest product was also sought by a second search, from new starts. Adsorbed forms were then sought again, by 268 relaxations on PET-MAD, this time also keeping those in which a proton passes to a base. DFT relaxed 2 of the new forms, which gave the adsorbed complex. That further search for adsorbed forms also began on O atoms within 5.8 Å of the reacting atom, as it did in only a few like steps.", "clusters": "A value “on a cluster” is the slab's in HSE06-D3(BJ), plus the named method's less HSE06-D3(BJ)'s on H9F3O6Si3Ti, which is cut from each structure around the reacting atoms, with H on its 5 cut bonds. A gas is its own cluster. Those runs are PySCF's, all-electron and scalar-relativistic (X2C), with density fitting and no counterpoise correction. The functionals are in x2c-TZVPPall with added diffuse functions, and the VV10 and rVV10 terms are evaluated on densities that were converged without them. Whatever the cluster leaves out, such as most of a molecule's binding by dispersion, stays the hybrid's. As a test of the cut, the change from r²SCAN+rVV10 to HSE06-D3(BJ) in the reaction energy differs by 0.08 eV between cluster and slab, or 9% of that value. In six steps of deposition, ωB97M-V's values on a cluster lay a mean 0.07 eV (6%) from its values on the whole slab in our DFT code, mostly binding more, and 0.19 eV (25%) for one adsorption.", "zero_point_terms": "They are harmonic, from the vibrations of 15 atoms at and around the reacting bonds, with all the others held. DFT's are from central differences of 0.03 Å, which soften the turning of an X–H, so that a free H₂'s or HF's reads up to about 200i cm⁻¹. "}, "known_errors": ["Where 17 saddles from the same search were set against experiments, mostly for small molecules on silicon and metals, r²SCAN+rVV10's energy from the gas was off by 0.38 eV on average (70% of their mean size), and too low in 16. Against seven measured activation energies of eliminations from silanes, halodisilanes and germanes in the gas, r²SCAN+rVV10 with zero-point terms was off by 0.18 eV on average (8%), and missed our mark on the changes between like reactions (0.28 eV off, or about 100% of their mean size). On those molecules ωB97M-V (7%) and CCSD(T) (5%) met our marks. The highest step of one atom's removal didn't predict the measured activation energies of eight whole etches of Si and SiO₂, and missed our mark. Three of those, all by halogens or their atoms, had a stage for which no path to a stable product was found, and the other five were off by 0.8 eV on average (about 80%). These checks, and any counts of repeated searches, are from calculations in our DFT code, another code. The quickest 26 of 28 steps that were searched afresh in both codes had the same sort of outcome, though in one a search found only a part of the path. Their r²SCAN+rVV10 barriers and other energies differed by a mean 0.018 eV (under 2%), and by at most 0.05 eV but for two reaction energies (0.13 and 0.28 eV), whose searches probably found different products. The other 2 weren't compared.", "In a random 44 steps with a whole barrier, a harder search from another seed moved that by a mean 0.04 eV (3%), and lowered no highest saddle by over 0.05 eV, but in two it found only a barrier 0.3 or 0.5 eV (5 or 48%) higher. Of eight with a partial or stray path, it lowered one by 1.05 eV (75% of those barriers' mean). Of 11 with no barrier, it gave a saddle in one. ", "Energies are electronic ones, extrapolated to no smearing, with no zero-point, thermal or entropy terms and no spin–orbit coupling. They hold for this slab and coverage, and the slab's size wasn't varied for this case.", "A lower adsorbed form may still lie nearby. ", "A surface that earlier steps prepared may not be in its lowest form. "], "doubts": ["Some of these results are doubtful; see the notes after them."], "reacting_bonds": {"mechanism_searched": "The reacting Ti atom gains OH, and the O atom from which it parts gains H.", "site_and_mechanism": "directly", "bonds_to_form": ["Ti81–O116", "O78–H117"], "bonds_to_break": ["O116–H117", "Ti81–O78"], "bonds_free_to_break_or_stay": ["Ti81–O105", "Ti81–O98"]}, "outcome": "Two saddles were found on the path. The step's largest rise is from the adsorbed complex to the products apart.", "values": [{"quantity": "barrier, for a later part of the step", "definition": "The energy of saddle 1 less that of the adsorbed complex. It's the path's largest rise from a minimum to a later saddle. The path itself starts 0.49 eV above the latter, and no barrier between those two was calculated.", "eV": {"r²SCAN+rVV10": 1.12, "HSE06-D3(BJ)": 1.17, "rev-vdW-DF2": 1.12, "RPBE": 1.27, "ωB97M-V on a cluster": null}, "agreement": "The slab's 3 methods with dispersion span 0.05 eV, or 4% of r²SCAN+rVV10's value.", "zero_point_term_to_add_eV": {"r²SCAN+rVV10": -0.13}}, {"quantity": "saddle's energy from the gas, for a later part of the step", "definition": "The energy of saddle 1 less that of the reactants apart. It's negative where the saddle lies below the gas's level.", "eV": {"r²SCAN+rVV10": 0.25, "HSE06-D3(BJ)": 0.38, "rev-vdW-DF2": 0.32, "RPBE": 0.93, "ωB97M-V on a cluster": 0.47}, "agreement": "The slab's 3 methods with dispersion agree on the sign, and span 0.13 eV, or 52% of r²SCAN+rVV10's value. RPBE, without dispersion, has the same sign as r²SCAN+rVV10.", "zero_point_term_to_add_eV": {"r²SCAN+rVV10": 0.0}}, {"quantity": "reverse barrier, for a part of the step", "definition": "The energy of saddle 1 less that of intermediate 1. It's the largest such rise on the way back from the path's end. Each method takes its own largest such value, among the sound states that it calculated, so in RPBE it's from the path's end to saddle 1.", "eV": {"r²SCAN+rVV10": 0.81, "HSE06-D3(BJ)": 0.86, "rev-vdW-DF2": 0.79, "RPBE": 1.1, "ωB97M-V on a cluster": 0.94}, "agreement": "The slab's 3 methods with dispersion span 0.07 eV, or 9% of r²SCAN+rVV10's value.", "zero_point_term_to_add_eV": {"r²SCAN+rVV10": -0.09}}, {"quantity": "largest rise", "definition": "Each method's own largest rise from one state to a later one, between the reactants and the products, among the states that it calculated. In r²SCAN+rVV10 it's from the adsorbed complex to the products apart.", "eV": {"r²SCAN+rVV10": 1.7, "HSE06-D3(BJ)": 1.56, "rev-vdW-DF2": 1.42, "RPBE": 1.27, "ωB97M-V on a cluster": null}, "agreement": "The slab's 3 methods with dispersion span 0.28 eV, or 16% of r²SCAN+rVV10's value.", "zero_point_term_to_add_eV": {"r²SCAN+rVV10": -0.15}}, {"quantity": "adsorption energy", "definition": "The energy of the adsorbed complex less that of the reactants apart. It's negative where the gas binds, before it reacts. Only places near the reacting sites were searched.", "eV": {"r²SCAN+rVV10": -0.87, "HSE06-D3(BJ)": -0.79, "rev-vdW-DF2": -0.8, "RPBE": -0.34, "ωB97M-V on a cluster": null}, "agreement": "The slab's 3 methods with dispersion agree on the sign, and span 0.08 eV, or 9% of r²SCAN+rVV10's value. RPBE, without dispersion, has the same sign as r²SCAN+rVV10.", "zero_point_term_to_add_eV": {"r²SCAN+rVV10": 0.13}}, {"quantity": "reaction energy", "definition": "The energy of the products apart less that of the reactants apart. It's negative where the step releases energy. The surface after was relaxed from this path's end, and may not be in its lowest form.", "eV": {"r²SCAN+rVV10": 0.83, "HSE06-D3(BJ)": 0.77, "rev-vdW-DF2": 0.62, "RPBE": -0.05, "ωB97M-V on a cluster": 0.86}, "agreement": "The slab's 3 methods with dispersion agree on the sign, and span 0.21 eV, or 25% of r²SCAN+rVV10's value. RPBE, without dispersion, has the opposite sign to r²SCAN+rVV10.", "zero_point_term_to_add_eV": {"r²SCAN+rVV10": -0.03}}, {"quantity": "reaction energy to the lowest product found", "definition": "The same equation's energy, to the lowest product found, which another step's search on this surface had reached, and DFT relaxed again here. No path to that product was calculated. This case's series take this value. Its route or site: directly. In it O78 is bonded to H117 and Si54; O98 is bonded to H102 and Si74; O105 is bonded to H108 and Si82; H117 is bonded to O78.", "eV": {"r²SCAN+rVV10": 0.7, "HSE06-D3(BJ)": 0.67, "rev-vdW-DF2": 0.51, "RPBE": -0.09}, "agreement": "The slab's 3 methods with dispersion agree on the sign, and span 0.19 eV, or 27% of r²SCAN+rVV10's value. RPBE, without dispersion, has the opposite sign to r²SCAN+rVV10."}, {"quantity": "reaction energy before anything leaves", "definition": "The energy of the path's end less that of the reactants apart.", "eV": {"r²SCAN+rVV10": -0.35, "HSE06-D3(BJ)": -0.35, "rev-vdW-DF2": -0.35, "RPBE": -0.18, "ωB97M-V on a cluster": -0.25}, "agreement": "The slab's 3 methods with dispersion agree on the sign, and span 0.00 eV, or 0% of r²SCAN+rVV10's value. RPBE, without dispersion, has the same sign as r²SCAN+rVV10.", "zero_point_term_to_add_eV": {"r²SCAN+rVV10": 0.08}}, {"quantity": "desorption energy of what leaves", "definition": "The energy of the products apart less that of the path's end. It includes the surface's relaxation afterwards, and no barrier to it was searched for.", "eV": {"r²SCAN+rVV10": 1.18, "HSE06-D3(BJ)": 1.12, "rev-vdW-DF2": 0.97, "RPBE": 0.13, "ωB97M-V on a cluster": 1.12}, "agreement": "The slab's 3 methods with dispersion agree on the sign, and span 0.21 eV, or 18% of r²SCAN+rVV10's value. RPBE, without dispersion, has the same sign as r²SCAN+rVV10.", "zero_point_term_to_add_eV": {"r²SCAN+rVV10": -0.11}}], "notes": ["ωB97M-V on a cluster gave no energy for the adsorbed complex. That calculation wasn't run."], "states": {"about": "All of these are r²SCAN+rVV10's, unless a key names another method. An atom's number is its place in the cell, and a bonded neighbour is any atom within about 1.3 times the sum of the covalent radii, which at a saddle can be a mere contact. Energies count from the surface before the step, with any arriving gas far away. An imaginary wavenumber is from DFT's curvature along a direction that the optimiser's model gave, so its size is roughly a lower limit. Stiff vibrations are the harmonic ones above 1300 cm⁻¹, of the atoms around the reacting bonds alone. A slab's gap and edges are those of the whole thin slab at its k-points, surface states and underside included, so they aren't the material's own. Where a molecule has no bound empty level, its LUMO is a state of its box. The dipole is the whole cell's, and is positive where its positive end is on top. Bader's charges are from VASP's smooth valence density, in basins that critic2 found, and in tests lay up to 0.23 e from those of our DFT code (about 6% of Si's, and 10% of H's). ", "in_order": [{"state": "the surface before the step", "is": "a minimum", "lengths_Å": {"Ti81–O78": 1.86, "Ti81–O105": 2.34, "Ti81–O98": 2.27}, "stiff_vibrations_per_cm": [3776, 3779], "bonded_neighbours_Å": {"O78": "Si54 1.61, Ti81 1.86", "Ti81": "F112 1.77, F114 1.78, F111 1.80, O78 1.86, O98 2.27, O105 2.34", "O98": "H102 0.96, Si74 1.66, Ti81 2.27", "O105": "H108 0.96, Si82 1.66, Ti81 2.34"}, "bader_charges_e": {"O78": -1.4, "Ti81": 2.42, "O98": -1.47, "O105": -1.52}, "gap_eV": {"r²SCAN+rVV10": 4.39, "HSE06-D3(BJ)": 5.86}, "band_edges_from_the_vacuum_eV": {"r²SCAN+rVV10": {"highest_filled": -8.22, "lowest_empty": -3.83}, "HSE06-D3(BJ)": {"highest_filled": -9.14, "lowest_empty": -3.28}}, "dipole_e_Å": -0.21, "angles_deg": {"Ti81–O78–Si54": 138}}, {"state": "the arriving gas", "is": "a molecule of H₂O", "lengths_Å": {"O116–H117": 0.96}, "stiff_vibrations_per_cm": [1629, 3778, 3882], "bonded_neighbours_Å": {"O116": "H117 0.96, H118 0.96", "H117": "O116 0.96"}, "bader_charges_e": {"O116": -1.25, "H117": 0.62}, "homo_lumo_gap_eV": {"r²SCAN+rVV10": 7.19, "HSE06-D3(BJ)": 7.95}}, {"state": "the adsorbed complex", "is": "a minimum off the path, the lowest that was found with the gas whole, which may lie at another site", "energy_eV": -0.87, "lengths_Å": {"O116–H117": 0.98, "O116–H108": 1.68, "H117–O100": 1.8}, "stiff_vibrations_per_cm": [1597, 3204, 3415, 3502, 3820], "bonded_neighbours_Å": {"O100": "H104 0.97, Si76 1.64", "H108": "O105 0.99", "O116": "H118 0.96, H117 0.98", "H117": "O116 0.98"}, "bader_charges_e": {"O100": -1.48, "H108": 0.7, "O116": -1.33, "H117": 0.69, "sum over the atoms from the gas": 0.04}, "gap_eV": {"r²SCAN+rVV10": 4.35, "HSE06-D3(BJ)": 5.82}, "dipole_e_Å": 0.0}, {"state": "the path's start", "is": "a minimum", "energy_eV": -0.38, "lengths_Å": {"Ti81–O116": 2.18, "O78–H117": 2.55, "O116–H117": 0.97, "Ti81–O78": 1.84, "Ti81–O105": 3.65, "Ti81–O98": 2.46}}, {"state": "saddle 1", "is": "a saddle", "energy_eV": 0.25, "lengths_Å": {"Ti81–O116": 1.92, "O78–H117": 1.23, "O116–H117": 1.2, "Ti81–O78": 2.19, "Ti81–O105": 3.89, "Ti81–O98": 2.18}, "angles_deg": {"H117–O116–Ti81": 82, "O78–Ti81–O116": 67, "O105–Ti81–O116": 82, "O98–Ti81–O116": 146, "O116–H117–O78": 141, "Ti81–O78–H117": 70}, "imaginary_wavenumber_per_cm": 901, "stiff_vibrations_per_cm": [1376, 1740, 3295, 3599, 3724], "bonded_neighbours_Å": {"O78": "H117 1.23, Si54 1.62, Ti81 2.19", "Ti81": "F114 1.75, F111 1.82, F112 1.85, O116 1.92, O98 2.18, O78 2.19, H117 2.11", "O98": "H102 0.97, Si74 1.69, Ti81 2.18", "O105": "H108 0.97, Si82 1.62", "O116": "H118 0.99, H117 1.20, Ti81 1.92", "H117": "O116 1.20, O78 1.23, Ti81 2.11"}, "bader_charges_e": {"O78": -1.5, "Ti81": 2.43, "O98": -1.43, "O105": -1.5, "O116": -1.24, "H117": 0.66}, "gap_eV": {"r²SCAN+rVV10": 3.74, "HSE06-D3(BJ)": 5.19}, "dipole_e_Å": -0.32}, {"state": "intermediate 1", "is": "a minimum", "energy_eV": -0.56, "lengths_Å": {"Ti81–O116": 1.75, "O78–H117": 0.98, "O116–H117": 2.66, "Ti81–O78": 2.52, "Ti81–O105": 4.06, "Ti81–O98": 2.26}, "stiff_vibrations_per_cm": [3439, 3489, 3555, 3752], "bonded_neighbours_Å": {"O78": "H117 0.98, Si54 1.66, Ti81 2.52", "Ti81": "F114 1.75, F111 1.83, F112 1.87, O116 1.75, O98 2.26, O78 2.52", "O98": "H102 0.97, Si74 1.67, Ti81 2.26", "O105": "H108 0.98, Si82 1.61", "O116": "H118 0.98, Ti81 1.75", "H117": "O78 0.98"}, "bader_charges_e": {"O78": -1.52, "Ti81": 2.39, "O98": -1.48, "O105": -1.5, "O116": -1.16, "H117": 0.71}, "gap_eV": {"r²SCAN+rVV10": 4.63, "HSE06-D3(BJ)": 6.11}, "dipole_e_Å": -0.58}, {"state": "saddle 2", "is": "a saddle", "energy_eV": -0.16, "lengths_Å": {"Ti81–O116": 1.78, "O78–H117": 0.98, "O116–H117": 3.1, "Ti81–O78": 3.41, "Ti81–O105": 3.82, "Ti81–O98": 2.15}, "angles_deg": {"H117–O116–Ti81": 103, "O78–Ti81–O116": 58, "O105–Ti81–O116": 63, "O98–Ti81–O116": 122, "O116–H117–O78": 68, "Ti81–O78–H117": 114}, "stiff_vibrations_per_cm": [3507, 3710, 3733, 3776], "bonded_neighbours_Å": {"O78": "H117 0.98, Si54 1.61", "Ti81": "F114 1.75, F111 1.80, F112 1.88, O116 1.78, O98 2.15", "O98": "H102 0.97, Si74 1.68, Ti81 2.15", "O105": "H108 0.96, Si82 1.62", "O116": "H118 0.97, Ti81 1.78", "H117": "O78 0.98"}, "bader_charges_e": {"O78": -1.53, "Ti81": 2.39, "O98": -1.45, "O105": -1.46, "O116": -1.14, "H117": 0.71}, "gap_eV": {"r²SCAN+rVV10": 4.55, "HSE06-D3(BJ)": 6.02}, "dipole_e_Å": -0.49}, {"state": "the path's end", "is": "a minimum", "energy_eV": -0.35, "lengths_Å": {"Ti81–O116": 1.78, "O78–H117": 0.99, "O116–H117": 3.12, "Ti81–O78": 3.63, "Ti81–O105": 4.15, "Ti81–O98": 2.23}, "stiff_vibrations_per_cm": [3086, 3318, 3548, 3777], "bonded_neighbours_Å": {"O78": "H117 0.99, Si54 1.63", "Ti81": "F114 1.76, F111 1.78, F112 1.86, O116 1.78, O98 2.23", "O98": "H102 0.97, Si74 1.67, Ti81 2.23", "O105": "H108 0.97, Si82 1.62", "O116": "H118 1.00, Ti81 1.78", "H117": "O78 0.99"}, "bader_charges_e": {"O78": -1.52, "Ti81": 2.38, "O98": -1.46, "O105": -1.46, "O116": -1.19, "H117": 0.72}, "gap_eV": {"r²SCAN+rVV10": 4.5, "HSE06-D3(BJ)": 5.99}, "dipole_e_Å": -0.51}, {"state": "the surface after the step", "is": "a minimum", "lengths_Å": {"O78–H117": 0.98}, "stiff_vibrations_per_cm": [3511, 3774, 3831], "bonded_neighbours_Å": {"O78": "H117 0.98, Si54 1.61", "O98": "H102 0.96, Si74 1.63", "O105": "H108 0.96, Si82 1.63", "H117": "O78 0.98"}, "bader_charges_e": {"O78": -1.54, "O98": -1.44, "O105": -1.47, "H117": 0.73}, "gap_eV": {"r²SCAN+rVV10": 6.48, "HSE06-D3(BJ)": 7.55}, "band_edges_from_the_vacuum_eV": {"r²SCAN+rVV10": {"highest_filled": -8.09, "lowest_empty": -1.61}, "HSE06-D3(BJ)": {"highest_filled": -9.04, "lowest_empty": -1.49}}, "dipole_e_Å": -0.11}, {"state": "the leaving gas", "is": "a molecule of TiHOF₃", "lengths_Å": {"Ti81–O116": 1.78}, "stiff_vibrations_per_cm": [3847], "bonded_neighbours_Å": {"Ti81": "F114 1.75, F112 1.76, F111 1.76, O116 1.78", "O116": "H118 0.96, Ti81 1.78"}, "bader_charges_e": {"Ti81": 2.37, "O116": -1.18}, "homo_lumo_gap_eV": {"r²SCAN+rVV10": 5.68, "HSE06-D3(BJ)": 7.17}}]}, "structures": {"about": "Positions in Å of the reacting groups and the atoms that hold them, with the vacuum along +z. The minima and saddles are r²SCAN+rVV10's. The slab is periodic in its plane, so two bonded atoms may be printed a cell apart.", "the path's start": "Si54 4.49 0.34 11.27; Si74 3.21 -2.13 12.26; O78 5.47 0.23 12.56; Ti81 5.60 -0.32 14.31; Si82 3.34 2.72 12.71; O98 3.47 -1.39 13.73; H102 2.70 -0.99 14.16; O105 2.88 2.10 14.13; H108 3.45 1.59 14.73; F111 4.37 0.26 15.48; F112 5.91 -2.09 13.83; F114 7.07 -0.51 15.28; O116 6.43 1.69 14.44; H117 5.99 2.35 13.87; H118 7.29 1.52 14.00", "saddle 1": "Si54 4.43 0.43 11.29; Si74 3.21 -2.14 12.25; O78 5.32 0.29 12.64; Ti81 5.32 -0.66 14.61; Si82 3.32 2.84 12.68; O98 3.51 -1.56 13.81; H102 2.78 -1.07 14.21; O105 2.77 2.22 14.07; H108 3.31 1.64 14.63; F111 3.99 0.32 15.36; F112 6.07 -2.12 13.75; F114 5.83 -1.34 16.14; O116 6.58 0.78 14.47; H117 6.08 0.89 13.39; H118 7.53 0.67 14.20", "saddle 2": "Si54 4.60 0.44 11.29; Si74 3.30 -2.16 12.30; O78 5.65 0.59 12.50; Ti81 4.94 -1.18 15.32; Si82 3.36 2.68 12.74; O98 3.41 -1.57 13.87; H102 2.61 -1.16 14.24; O105 3.09 1.96 14.17; H108 3.84 1.75 14.75; F111 3.43 -0.60 16.10; F112 5.90 -2.09 13.98; F114 5.51 -2.25 16.60; O116 5.84 0.35 15.36; H117 6.60 0.78 12.39; H118 6.56 0.56 14.74", "the path's end": "Si54 4.65 0.48 11.34; Si74 3.32 -2.17 12.37; O78 5.76 0.74 12.49; Ti81 5.02 -1.29 15.41; Si82 3.34 2.74 12.76; O98 3.36 -1.71 13.97; H102 2.54 -1.77 14.47; O105 2.95 2.09 14.19; H108 3.62 1.57 14.67; F111 3.64 -1.63 16.48; F112 5.90 -2.21 14.06; F114 6.31 -1.54 16.57; O116 5.05 0.44 14.99; H117 6.74 0.82 12.40; H118 5.44 0.65 14.10"}, "notes_on_the_results": {"doubts": ["The path's start lies 0.49 eV above the adsorbed complex. No path up to it was converged, so a higher saddle may lie there.", "By the path's start F112 and F114 have already moved by over 1 Å, with Ti81–O105 parted. No saddle was located for that, and one may lie higher."]}, "run_times": ["search for the lowest product with the learned potential PET-MAD and D3(BJ), 4 runs (113 to 118 atoms): 308 to 870 s each on 16 vCPUs (AMD EPYC).", "relaxations with the learned potential PET-MAD and D3(BJ) (115 atoms): 447 s on 8 vCPUs (AMD EPYC).", "search for the step's paths with the learned potential PET-MAD and D3(BJ) (118 atoms): 3,921 s on 16 vCPUs (AMD EPYC).", "starts for a second search with the learned potential PET-MAD and D3(BJ) (118 atoms): 487 s on 8 vCPUs (AMD EPYC).", "searches for saddles and their ends with a learned potential, and not DFT (118 atoms): 135 s on one shared H100.", "single points on a second search's paths with the learned potential PET-MAD and D3(BJ) (118 atoms): 142 s on 4 vCPUs (AMD EPYC).", "first guesses at the step's saddles with the learned potential PET-MAD and D3(BJ) (118 atoms): 430 s on 16 vCPUs (AMD EPYC).", "relaxations with a learned potential, and not DFT (112 atoms): 37 s on one shared H100.", "checks of the proposed structures with the learned potential PET-MAD and D3(BJ) (118 atoms): 48 s on 8 vCPUs (AMD EPYC).", "search for adsorbed complexes with the learned potential PET-MAD and D3(BJ), 2 runs (118 atoms): 928 to 968 s each on 16 vCPUs (AMD EPYC).", "single points of a molecule or a capped cluster in HSE06-D3(BJ), ωB97M-V, r²SCAN+rVV10, in a triple-zeta basis, in PySCF, 5 runs (19 to 22 atoms): 212 to 301 s each on 16 vCPUs (AMD EPYC).", "single points of a molecule or a capped cluster in HSE06-D3(BJ), ωB97M-V, r²SCAN+rVV10, in a triple-zeta basis, in PySCF, 3 runs (3 to 16 atoms): 12 to 136 s each on 8 vCPUs (AMD EPYC)."]}